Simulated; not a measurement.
{"compound": "Hf(C13H21)(C7H7)", "formula": "C20H28Hf", "g_per_mol": 446.9, "ligands_with_charges_guessed_from_their_bond_lengths": {"C13H21": "CC(C)(C)c1cc[c-](C(C)(C)C)c1, bound by 5 C in the start", "C7H7": "C1=CC=C[CH-]C=C1, bound by 7 C in the start"}, "crystal": "This packing is hypothetical. The start is the measured structure of Zr(C13H21)(C7H7) (at 100 K, Glöckner et al., 2012, doi:10.1039/c2dt12132h; COD 7019076), with its Zr replaced by Hf. A real crystal of the compound, if there is one, may pack or join in another way, which would probably make it less volatile. As it's used here, it's in P2_1/c and is made of molecules, with 4 C20H28Hf in a primitive cell.", "method": "Plane-wave PAW DFT in VASP 6.6.1, at 520 eV, without spin–orbit coupling. rev-vdW-DF2 relaxed the crystal, with its cell and in its starting symmetry unless a mode at Γ proved clearly unstable, and the free molecule. r²SCAN-D4, r²SCAN+rVV10 and, in all but the dearest crystals, PBE0-D4 are single points on those structures. The compound is taken to stay this crystal and to evaporate whole: melting, other crystal forms, the loss of a ligand and decomposition weren't calculated, so a value doesn't show that it can be sublimed. Each molecule is in a cube that keeps it over 9 Å from its images, with a dipole correction. The crystal's k-mesh is 2×2×1 for its energies, in a primitive cell of 9.9×12.1×14.2 Å, and repeats over at least 10.5 Å for its relaxation. PBE0's exact exchange is cut off at 7 Å in both phases. No larger or smaller molecule was tried in the vapour. Its vibrations weren't calculated, so it has no vapour pressure, and the crystal's stability is untested.", "known_errors": ["In a check against measurements, rev-vdW-DF2 met our marks for enthalpies and temperatures, but missed our mark for changes between like compounds. They're mostly halides, carbonyls, cyclopentadienyls and β-diketonates, with no amide or alkoxide. Some vibrations, single points and gases' shapes were redone after its first scores.", "On 69 measured crystals the enthalpy's mean error was 13% in rev-vdW-DF2, 13% in r²SCAN-D4, 19% in r²SCAN+rVV10 and 11% in PBE0-D4, with biases of +8%, +3%, +17% and +3%. Part of that is the measurements', as two of one compound differ by 13% on average, in the 39 that have several. In rev-vdW-DF2 the change between 92 like pairs was off by 14 kJ/mol (81% of its mean size), with the right sign in 40 of the 53 changes of 10 kJ/mol or more.", "On 29, the kelvins at which a measured pressure is reached were off by 8%, 12%, 8% and 12%, in that order of methods, and the pressures by a mean 1.0, 1.6, 1.0 and 1.7 powers of ten. For the 16 metal-organics, hypothetical packings included, log10 of the calculated pressure over the measured one averaged +1.2, +1.9, +0.1 and +2.4, and 9 M(acac)3's entropies of sublimation were 12 to 20% too high, which r²SCAN+rVV10's high enthalpies offset.", "Hypothetical packings were off by 24% in 25 enthalpies and 15% in 6 temperatures, in rev-vdW-DF2. The worst temperature, ZrBr4's, was off by -44%.", "A second DFT program, our DFT code, repeated 44 early crystals' static energies on the same structures. It differed by a mean 1.5% in r²SCAN+rVV10, but was always lower in rev-vdW-DF2: by 4 to 7% for compounds with carbon, and by up to 18% for halides.", "In small crystals, 680 eV (six tested) or finer grids (five) moved the static energies by 0.6% at most. Another 3 Å on the least vacuum and the mesh's least repeat (eleven) moved them by up to 0.3%, or 2% in SbI3. A larger cell for the vibrations moved six crystals' entropies by up to 1.6%, and their lowest optical modes by up to 7%, but in 39 whose first cell had forces of over 0.04 eV/Å it moved the entropy by up to 6%, and in 17 of those a low mode by 10 to 58%. ", "For a random 30 early molecules of over 35 atoms, a longer search of the gas's shapes, from another seed, gained at most 0.6 kJ/mol (0.3% of the static energy). "], "spin": {"net_unpaired_electrons": "0", "about": "The lowest that was found in r²SCAN, for the molecule in its starting shape. It's held in both phases, with the crystal's molecules parallel.", "others_in_kJ_per_mol_above_it": {"2": 192}}, "sublimation": [{"change": "Hf(C13H21)(C7H7), crystal → Hf(C13H21)(C7H7), gas", "static_energy_kJ_per_mol": {"rev-vdW-DF2": 126.2, "r²SCAN-D4": 107.0, "r²SCAN+rVV10": 129.6, "PBE0-D4": 101.5, "range": "28.1 kJ/mol, 24% of their mean size"}, "enthalpy_at_298_K_kJ_per_mol_guessed_as_2RT_less": {"rev-vdW-DF2": 121.3, "r²SCAN-D4": 102.0, "r²SCAN+rVV10": 124.7, "PBE0-D4": 96.6, "range": "28.1 kJ/mol, 25% of their mean size"}}], "parts_of_the_first_static_energy_kJ_per_mol": {"parting_the_rigid_molecules_in_rev-vdW-DF2": 128.2, "their_relaxing_in_the_gas_in_rev-vdW-DF2": -2.0, "the_D4_term_of_r²SCAN-D4": 72.8, "the_D4_term_of_PBE0-D4": 116.3}, "in_rev-vdW-DF2": {"mean_bonds_Å": {"relaxed_crystal": {"Hf–C": 2.377}, "gas": {"Hf–C": 2.377}}, "crystal": {"density_g_per_cm3": 1.747, "short_contacts_between_molecules_Å": {"C···H": 2.46, "H···H": 2.1, "C···C": 3.41}, "space_group": "P2_1/c", "hall_symbol": "-P 2ybc", "cell_Å_and_degrees": [14.22, 9.881, 12.103, 90.0, 92.118, 90.0], "fractional_sites": "Hf 0.3137 0.5826 0.1743; C 0.0678 0.6632 0.2942; C 0.9711 0.6102 0.1223; C 0.0805 0.8081 0.1259; C 0.2832 0.1891 0.2300; C 0.2083 0.1384 0.0431; C 0.3739 0.2261 0.0601; C 0.0673 0.6624 0.1671; C 0.2758 0.2343 0.1086; C 0.4006 0.5565 0.3391; C 0.4595 0.5204 0.2500; C 0.3418 0.6733 0.3492; C 0.4744 0.5922 0.1492; C 0.3271 0.7829 0.2725; C 0.4332 0.7172 0.1116; C 0.3672 0.8015 0.1663; C 0.1922 0.5852 0.0247; C 0.2490 0.4683 0.0086; C 0.1710 0.4404 0.1698; C 0.1431 0.5692 0.1247; C 0.2360 0.3768 0.0982; H 0.0556 0.5615 0.3281; H 0.0117 0.7302 0.3233; H 0.1359 0.6998 0.3287; H 0.9669 0.6105 0.0312; H 0.9141 0.6754 0.1513; H 0.9577 0.5061 0.1505; H 0.1489 0.8499 0.1548; H 0.0246 0.8733 0.1575; H 0.0760 0.8140 0.0350; H 0.3286 0.2586 0.2794; H 0.3151 0.0875 0.2360; H 0.2138 0.1846 0.2672; H 0.1370 0.1412 0.0761; H 0.2340 0.0330 0.0482; H 0.2031 0.1673 0.9551; H 0.4026 0.1229 0.0698; H 0.4235 0.2953 0.1038; H 0.3723 0.2519 0.9715; H 0.3951 0.4804 0.4039; H 0.4934 0.4216 0.2577; H 0.2975 0.6742 0.4211; H 0.5170 0.5391 0.0895; H 0.2731 0.8563 0.2938; H 0.4472 0.7462 0.0267; H 0.3401 0.8874 0.1181; H 0.1871 0.6721 0.9696; H 0.2948 0.4524 0.9395; H 0.1465 0.3974 0.2466"}, "gas": {"Hf(C13H21)(C7H7)": {"search": "The learned potential OrbMol-v2 relaxed 24 shaken starts, with any groups turned, and no other isomer tried. DFT relaxed the shape that it has in the crystal's start, and the potential's lowest. They ended within 0.3 kJ/mol. One ring was then turned halfway to its next atom and it was relaxed again, which gained under 0.3 kJ/mol, if anything.", "ligand_atoms_at_bonding_distance": "Hf has 12 C", "dipole_D": 2.61, "structure_Å": "Hf 0.105 -0.607 0.153; C 0.418 2.497 2.573; C 1.602 3.986 0.939; C 2.741 1.934 1.822; C -1.817 -0.154 -3.354; C -3.170 0.853 -1.502; C -1.994 2.338 -3.145; C 1.391 2.521 1.383; C -1.903 1.012 -2.357; C -0.730 -1.351 2.185; C -1.636 -1.767 1.156; C 0.700 -1.466 2.217; C -1.337 -2.400 -0.096; C 1.576 -2.026 1.228; C -0.058 -2.775 -0.627; C 1.238 -2.613 -0.036; C 1.568 1.102 -0.832; C 0.666 0.688 -1.857; C -0.547 1.738 -0.220; C 0.824 1.764 0.192; C -0.656 1.085 -1.490; H -0.549 2.955 2.316; H 0.841 3.066 3.416; H 0.231 1.465 2.910; H 2.298 4.039 0.088; H 2.018 4.583 1.767; H 0.649 4.442 0.628; H 3.489 1.995 1.017; H 2.637 0.879 2.118; H 3.134 2.499 2.682; H -0.957 -0.043 -4.033; H -2.727 -0.187 -3.974; H -1.720 -1.117 -2.830; H -3.135 -0.077 -0.913; H -4.060 0.820 -2.150; H -3.298 1.695 -0.805; H -2.882 2.338 -3.799; H -1.101 2.481 -3.773; H -2.069 3.196 -2.459; H -1.177 -0.791 3.008; H -2.678 -1.479 1.303; H 1.192 -0.992 3.068; H -2.186 -2.540 -0.768; H 2.643 -1.908 1.423; H -0.065 -3.149 -1.652; H 2.083 -2.873 -0.675; H 2.643 0.930 -0.835; H 0.947 0.152 -2.762; H -1.377 2.169 0.338"}}}, "run_times": ["r²SCAN single point on a molecule, to choose its spin, in VASP, 2 runs (49 atoms): 64 to 199 s each on 16 vCPUs (AMD EPYC).", "rev-vdW-DF2 relaxation of a crystal and its cell in VASP (196 atoms): 2,243 s on 16 vCPUs (Intel Xeon).", "single points on a crystal, up to r²SCAN+rVV10, in VASP (196 atoms): 541 s on 16 vCPUs (Intel Xeon).", "single points on a crystal, up to PBE0, in VASP (196 atoms): 3,732 s on 16 vCPUs (AMD EPYC).", "rev-vdW-DF2 single point on a molecule in its crystal's shape, in VASP (49 atoms): 120 s on 16 vCPUs (Intel Xeon).", "a search of a molecule's shapes, with the learned potential OrbMol-v2 (49 atoms): 218 s on 8 vCPUs (AMD EPYC).", "rev-vdW-DF2 relaxation of a molecule in VASP, 3 runs (49 atoms): 533 to 1,672 s each on 16 vCPUs (AMD EPYC).", "single points on a molecule, up to r²SCAN+rVV10, in VASP (49 atoms): 408 s on 16 vCPUs (AMD EPYC).", "single points on a molecule, up to PBE0, in VASP (49 atoms): 464 s on 16 vCPUs (Intel Xeon)."]}